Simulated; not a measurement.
{"formula": "Li2Pb3Cl8", "space_group": "C2/m", "property": "band gap", "method": {"name": "HSE06, without phonons or spin–orbit coupling, but for the values that name the coupling", "program": "dft", "known_error": "In our tests on ten halides of Tl or Pb, HSE06 without spin–orbit coupling missed the measured gap by 0.3 eV on average, either way."}, "notes": ["The change that spin–orbit coupling makes to the gap is from HSE06 made self-consistent with it.", "In our tests on five halides of Tl or Pb, HSE06's gap with the coupling was 0.4 to 1.0 eV narrower than the measured one.", "Coordinates of k are in the reciprocal axes of the conventional cell."], "values": {"band_gap_eV": 4.33, "gap_type": "direct", "valence_top_at": "zone-boundary point k = (1, 0, 0)", "conduction_bottom_at": "zone-boundary point k = (1, 0, 0)", "least_direct_gap_eV": 4.33, "band_gap_with_spin_orbit_eV": 3.81, "least_direct_gap_with_spin_orbit_eV": 3.81}, "structure": {"cell": {"a": 12.673, "b": 8.515, "c": 7.233, "beta": 112.32}, "sites": [["Li", "4i", 0.336, 0, 0.8843], ["Pb", "2a", 0, 0, 0], ["Pb", "4h", 0, 0.2672, 0.5], ["Cl", "4i", 0.1302, 0, 0.7451], ["Cl", "4i", 0.3662, 0, 0.233], ["Cl", "8j", 0.1277, 0.2586, 0.2448]], "relaxed_in": "r²SCAN+rVV10", "starting_structure": "a calculated one from the Alexandria database"}, "ground_state": {"method": "r²SCAN+rVV10", "program": "dft", "energy_above_hull_meV_per_atom": 86, "band_gap_eV": 3.73, "band_gap_with_spin_orbit_eV": 3.21, "magnetic_order": "none"}, "run_times": {"this_property": ["HSE06 single point with band energies (13 atoms, 18 k-points, bands at 4 k-points): 16 s on 16 vCPUs (Intel Xeon).", "HSE06 single point (13 atoms, 12 k-points): 13 s on 16 vCPUs (Intel Xeon).", "HSE06+SOC single point (13 atoms, 12 k-points): 94 s on 16 vCPUs (Intel Xeon).", "Together these used 33 vCPU-minutes."]}}